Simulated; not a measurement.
{"formula": "TbPt2Si", "space_group": "Pnma", "property": "surface energy and work function", "of": {"face": "(0 1 0)", "terminations": ["TbSi, with Pt at 1.38 Å beneath it as cut", "Pt, with Pt at 0.71 Å beneath it as cut"]}, "method": {"name": "r²SCAN on a slab", "program": "our DFT code", "known_error": "In our r²SCAN tests, work functions were 0.2 eV too low on average and up to 0.7 (37 faces of 16 crystals), and five elements' mean surface energies within 21% of measurement; compounds' are untested."}, "notes": ["The surface stress is rough: in our test on one face of a metal, it went from 0.8 to 1.9 N/m with the mesh and the thickness.", "The cut breaks 24.7 Tb–Pt (2.98 to 3.51 Å), 14.8 Pt–Si (2.47 to 2.62 Å) and 4.9 Pt–Pt (2.75 Å) bonds per nm², for the two new faces together.", "The slab's two sides differ, so its energy and stress are their means, and any pair of numbers is in the order of the terminations.", "The slab is bare and stoichiometric. A learned potential (PET-OMat) chose its cut and starting positions, from which r²SCAN relaxed it, with its middle held. A reconstruction may have been missed, and no other thickness was tried.", "The values leave out spin–orbit coupling.", "The remaining notes are on the crystal's structure and ground state.", "Tb is calculated as trivalent, with its 4f electrons held in the core, so their moment and levels are left out. Its PAW file is pslibrary's, regenerated with an added f projector that was set by agreement with VASP.", "The ground state's values with spin–orbit coupling are our DFT code's without it, plus the changes that VASP finds in r²SCAN, since our DFT code can't add it with our PAW files that hold 4f electrons in the core."], "structure": {"cell": {"a": 7.32, "b": 6.916, "c": 5.531}, "sites": [["Tb", "4c", 0.0266, 0.25, 0.138], ["Pt", "8d", 0.1802, 0.051, 0.5907], ["Si", "4c", 0.378, 0.25, 0.862]], "relaxed_in": "r²SCAN", "starting_structure": "a calculated one from the Materials Project", "slab": {"atoms": 32, "thickness_A": 13.8, "surface_cell": {"a": 5.53, "b": 7.32, "gamma": 90.0}}}, "values": {"mean_surface_energy_J_per_m2": 1.84, "work_function_eV": [3.08, 4.56], "mean_tensile_surface_stress_averaged_over_directions_N_per_m": 0.2, "outer_atoms_move_out_from_slab_middle_A": [{"Tb": -0.05, "Si": -0.2}, {"Pt": -0.21}]}, "ground_state": {"method": "r²SCAN", "program": "our DFT code", "energy_above_hull_meV_per_atom": 0, "magnetic_order_without_4f_moments": "none"}, "notes_on_the_results": {"notes": ["Another cut of this face gives 1.86 J/m², as the mean of its two sides.", "Another cut of this face gives 1.85 J/m²."]}, "run_times": {"this_property": ["The learned potential PET-OMat, first guess at the structure, which DFT may not use (16 atoms): 11 s on 4 vCPUs (AMD EPYC).", "The learned potential PET-OMat, screening and relaxations of candidate slabs, 3 runs (at most 112 atoms): from 56 s (1 face) to 3.7 min (13 faces) on 16 vCPUs (AMD EPYC), summing to 5.7 min.", "Our DFT code, r²SCAN relaxation in a fixed cell, 5 runs (cell with vacuum): from 26 s to 3.4 min (both of those: 32 atoms, 35 k-points, 6 steps) on 16 vCPUs, summing to 8.3 min.", "Our DFT code, r²SCAN single point, 8 runs: from 22 s (16 atoms, 800 k-points) to 1.8 min (32 atoms, 80 k-points, cell with vacuum) on 16 vCPUs, summing to 6.8 min.", "Together these used 5.5 vCPU-hours.", "These runs were for 5 cuts of its faces together."]}}